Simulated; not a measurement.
{"formula": "Ba5(PO4)3F", "space_group": "P6_3/m", "property": "refractive index and optical absorption", "method": {"name": "r²SCAN by independent particles, moved to HSE06's gap, without excitons, local fields, phonons or spin–orbit coupling", "program": "dft", "known_error": "In our tests on 54 crystals with direct gaps over 1.2 eV, it missed the refractive index measured below the gap by 3% on average, while Abbe numbers were about a quarter too high, and absorption near the edge was often only half the measured."}, "notes": ["The onsets share the error of HSE06's gap. In our tests on 19 crystals other than halides to which it gave over 6 eV, HSE06 missed the measured gap, mostly an edge of absorption, by 0.65 eV on average, and was usually too narrow.", "The remaining notes are on the crystal's structure and ground state.", "The gap in r²SCAN is typically 20 to 30% too narrow, by our tests."], "structure": {"cell": {"a": 10.186, "c": 7.757}, "sites": [["Ba", "4f", "1/3", "2/3", 0.0001], ["Ba", "6h", 0.2597, 0.0193, 0.25], ["P", "6h", 0.0339, 0.6317, 0.25], ["O", "6h", 0.1194, 0.5417, 0.25], ["O", "6h", 0.4797, 0.3406, 0.25], ["O", "12i", 0.0812, 0.734, 0.0881], ["F", "2a", 0, 0, 0.25]], "relaxed_in": "r²SCAN", "starting_structure": "a calculated one from the Alexandria database"}, "values": {"refractive_index_at_long_wavelengths": 1.67, "electronic_permittivity": 2.77, "refractive_index_at_589_nm": 1.68, "birefringence_at_long_wavelengths": 0.002, "birefringence_at_589_nm": 0.002, "abbe_number": 68, "onset_of_direct_absorption_at_1_per_μm_eV": 7.6, "onset_above_band_gap_eV": 0.68, "onset_of_direct_absorption_at_10_per_μm_eV": 7.78, "direct_absorption_at_589_nm_per_μm": 0, "efficiency_of_an_ideal_solar_cell_0.5_μm_thick_by_direct_absorption_percent": 0.0}, "measured": ["Measured: refractive index 1.669 (at 589 nm, in the basal plane).", "Measured: refractive index 1.665 (at 589 nm, along c)."], "ground_state": {"method": "r²SCAN", "program": "dft", "energy_above_hull_meV_per_atom": 0, "magnetic_order": "none"}, "notes_on_the_results": {"notes": ["Every transition is moved up by 1.05 eV, which makes the least direct gap 6.95 eV, as in HSE06. The band gap in HSE06 is 6.92 eV, and without phonons nothing is absorbed between the two.", "The transition across r²SCAN's least direct gap, at Γ, is forbidden or nearly so: its Kane energy 2|p|²/m is under 0.01 eV. The first transition at that point whose mean Kane energy is 1 eV or more lies 1.07 eV higher.", "Direct absorption that is under 1 per μm, but can still matter in a thick piece, begins at the least direct gap of 6.95 eV.", "The polarisations' onsets lie close together: their spread, from where one reaches 1 per μm to where all do, is 0.01 eV.", "Up to 14 eV, the mean ε₂, smoothed by 0.1 eV, has peaks of 3.8 at 10.8 eV and 3.1 at 12.6 eV."]}, "run_times": {"this_property": ["HSE06 single point with band energies (42 atoms, 12 k-points, bands at 4 k-points): 53 s on 16 vCPUs (AMD EPYC).", "r²SCAN single point with independent-particle optics (42 atoms, 36 k-points, 345 bands, k·p interpolation between the k-points): 44 s on 16 vCPUs (AMD EPYC).", "r²SCAN single point with independent-particle optics (42 atoms, 36 k-points, 1 k-point for the optics, 144 empty bands): 26 s on 16 vCPUs (AMD EPYC).", "Together these used 33 vCPU-minutes."]}}